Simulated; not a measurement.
{"formula": "LiSr2ReN4", "space_group": "P2_1/m", "property": "effective masses", "method": {"name": "r²SCAN without spin–orbit coupling or phonons, as the bare bands' conductivity masses, averaged over each edge's carriers at 300 K", "program": "The DFT code and BoltzTraP2 26.3.1", "known_error": "In our tests against HSE06 with spin–orbit coupling, r²SCAN's mean masses were 8% off for the electrons of 12 semiconductors and 13% off for the holes of nine, which were mostly too light."}, "notes": ["A carrier's mass is the harmonic mean over directions.", "The distance to the next band is the least at one k-point, among the states within 0.1 eV of the edge.", "Coordinates of k are in the reciprocal axes of the conventional cell.", "The remaining notes are on the crystal's structure and ground state.", "The gap in r²SCAN is typically 20 to 30% too narrow, by our tests."], "structure": {"cell": {"a": 6.167, "b": 5.852, "c": 6.888, "beta": 106.51}, "sites": [["Li", "2e", 0.1904, 0.25, 0.3106], ["Sr", "2e", 0.7175, 0.25, 0.4311], ["Sr", "2e", 0.7614, 0.25, 0.9432], ["Re", "2e", 0.2168, 0.25, 0.798], ["N", "2e", 0.3817, 0.25, 0.0625], ["N", "2e", 0.3994, 0.25, 0.6283], ["N", "4f", 0.0302, 0.0054, 0.7482]], "relaxed_in": "r²SCAN", "starting_structure": "a calculated one from the Materials Project"}, "values": {"electron_mass_mₑ": 0.82, "electron_masses_by_direction_mₑ": {"at 7° from c": 0.55, "along b": 0.71, "at 7° from the normal to the bc plane": 2.2}, "electron_density_of_states_mass_mₑ": 0.95, "effective_density_of_conduction_states_at_300_K_per_cm3": 2.3e+19, "conduction_bottom_at": "Γ", "distance_to_the_next_conduction_band_eV": 0.99, "hole_mass_mₑ": 2.1, "hole_masses_by_direction_mₑ": {"along b": 0.92, "at 12° from [101]": 3.9, "at 19° from [10−1]": 9.2}, "hole_density_of_states_mass_mₑ": 4.7, "effective_density_of_valence_states_at_300_K_per_cm3": 2.5e+20, "valence_top_at": "near k = (0.48, 0, −0.28)", "distance_to_the_next_valence_band_eV": 0.19}, "ground_state": {"method": "r²SCAN", "program": "dft", "energy_above_hull_meV_per_atom": 0, "magnetic_order": "none"}, "run_times": {"this_property": ["r²SCAN single point with band energies, 5 runs (16 atoms, 40 k-points): from 8 s (bands at 66 k-points) to 15 s (bands at 320 k-points) on 16 vCPUs (AMD EPYC), summing to 59 s.", "r²SCAN single point with band energies (16 atoms, 40 k-points, bands at 1 k-point): 10 s on 4 vCPUs (AMD EPYC).", "BoltzTraP2, band interpolation and Boltzmann transport (16 atoms, 4 bands, 573 irreducible k-points): 6 s on 4 vCPUs (AMD EPYC).", "Together these used 17 vCPU-minutes."]}}